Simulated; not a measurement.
{"formula": "CsDyGeI6", "space_group": "P312", "property": "effective masses", "method": {"name": "r²SCAN+rVV10 without spin–orbit coupling or phonons, as the bare bands' conductivity masses, averaged over each edge's carriers at 300 K", "program": "Our DFT code and BoltzTraP2 26.3.1"}, "notes": ["A carrier's mass is the harmonic mean over directions.", "The distance to the next band is the least at one k-point, among the states within 0.1 eV of the edge.", "Spin–orbit coupling on its heavy atoms can change the masses markedly.", "Real 4f levels, which are left out, can lie within the gap, and then take the place of a band edge.", "Coordinates of k are in the reciprocal axes of the conventional cell.", "The remaining notes are on the crystal's structure and ground state.", "Dy is calculated as trivalent, with its 4f electrons held in the core, so their moment and levels are left out. Its PAW file is pslibrary's, regenerated with an added f projector that was set by agreement with VASP.", "The gap in r²SCAN+rVV10 is usually too narrow, but the 4f levels that are left out, above all Pr's and Tb's, can really lie inside a wide gap, and make the real one narrower still.", "With spin–orbit coupling a gap in r²SCAN+rVV10 is usually too narrow, so it needn't be nearer the real one than the gap without.", "The ground state's values with spin–orbit coupling are our DFT code's without it, plus the changes that VASP finds in r²SCAN, since our DFT code can't add it with our PAW files that hold 4f electrons in the core."], "caution": "Some of these results are doubtful; see the notes after them.", "structure": {"cell": {"a": 7.702, "c": 8.465}, "sites": [["Cs", "1a", 0, 0, 0], ["Dy", "1d", "1/3", "2/3", 0.5], ["Ge", "1f", "2/3", "1/3", 0.5], ["I", "6l", 0.3672, 0.0024, 0.2949]], "relaxed_in": "r²SCAN+rVV10", "starting_structure": "a calculated one from the Alexandria database"}, "values": {"electron_mass_mₑ": 3.3, "electron_masses_by_direction_mₑ": {"in the ab plane": 2.7, "along c": 5.7}, "electron_density_of_states_mass_mₑ": 4.6, "effective_density_of_conduction_states_at_300_K_per_cm3": 2.5e+20, "conduction_bottom_at": "near k = (0.66, −0.32, 0.29)", "distance_to_the_next_conduction_band_eV": 0.09, "hole_mass_mₑ": 12, "hole_masses_by_direction_mₑ": {"in the ab plane": 9.2, "along c": 33}, "hole_density_of_states_mass_mₑ": 17, "effective_density_of_valence_states_at_300_K_per_cm3": 1.7e+21, "valence_top_at": "near k = (0.2, 0.2, 0.5)", "distance_to_the_next_valence_band_eV": 0.41}, "ground_state": {"method": "r²SCAN+rVV10", "program": "our DFT code", "energy_above_hull_meV_per_atom": 47, "magnetic_order_without_4f_moments": "none"}, "notes_on_the_results": {"notes": ["The remaining notes are on the crystal's structure and ground state.", "The ground state's band edges weren't searched for again with spin–orbit coupling, so its gap with that may be too wide."], "on_the_method": {"known_error": "We have no test on bands as narrow as its electrons' and holes', whose masses depend strongly on the functional, and whose real carriers often hop as small polarons."}}, "run_times": {"this_property": ["Our DFT code, r²SCAN+rVV10 single point with band energies, 2 runs (9 atoms, 3×3×3 k-mesh): 23 s (bands at 2 k-points) and 28 s (bands at 24 k-points) on 4 vCPUs (AMD EPYC).", "Our DFT code, r²SCAN+rVV10 single point with band energies, 4 runs (9 atoms, 3×3×3 k-mesh): from 23 s (bands at 139 k-points) to 51 s (bands at 320 k-points) on 16 vCPUs (AMD EPYC), summing to 2.8 min.", "BoltzTraP2, band interpolation and Boltzmann transport (9 atoms, 7 bands, 391 irreducible k-points): 5 s on 4 vCPUs (AMD EPYC).", "Together these used 49 vCPU-minutes."]}}